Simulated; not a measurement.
{"formula": "PbSnSe2", "space_group": "P4/mmm", "property": "optical response and colour of a metal", "method": {"name": "r²SCAN+rVV10", "program": "dft", "known_error": "In our tests on 21 metals, its reflectance near 633 nm missed the measured one by 4 percentage points in the median, but by 19 to 28 in copper, TiN and AuAl₂, and in an earlier test by 38 in VN."}, "notes": ["The spectrum is that of independent particles, without local fields or spin–orbit coupling. The free electrons' damping isn't calculated, but taken as 0.1 eV. The transitions between bands are smeared by 0.1 eV, and their lifetimes, which would smooth peaks and dips, are left out.", "A reflectance is a flat surface's at normal incidence, and the colour is that of its mirror reflection in daylight. They and ε are means over polarisations. The film is free-standing and has that mean ε, and the sunlight is AM1.5G. The sphere is far smaller than the wavelength, and a value for a range is a mean over photon energy."], "caution": "Some of these results are doubtful; see the notes after them.", "values": {"unscreened_plasma_energy_of_free_electrons_eV": null, "polarisation_of_plasmon_and_onset": "none, as they are those of the mean ε", "lowest_plasmon_eV": null, "interband_onset_eV": null, "reflectance_percent": {"450 nm": 63, "550 nm": 58, "633 nm": 53, "650 nm": 52}, "permittivity_at_633_nm": {"ε1": 26, "ε2": 24}, "interband_ε2": {"0.5 eV": 8.2, "0.75 eV": 7.2, "1 eV": 8.9, "1.25 eV": 13, "1.5 eV": 17, "2 eV": 25, "3 eV": 27, "5 eV": 4.2}, "colour_CIELAB": {"L*": 80, "a*": -1, "b*": -5, "C*": 5}, "sunlight_absorbed_by_an_opaque_piece_percent": 47, "daylight_through_a_10_nm_film_percent": 12, "width_of_hyperbolic_range_eV": 0.0, "absorption_of_a_small_sphere_in_water_um2_per_um3": {"400 to 700 nm": 6.6, "700 to 1350 nm": 1.9}, "mean_interband_ε2_from_800_to_2500_nm": 11}, "structure": {"cell": {"a": 4.291, "c": 6.069}, "sites": [["Pb", "1a", 0, 0, 0], ["Sn", "1d", 0.5, 0.5, 0.5], ["Se", "1b", 0, 0, 0.5], ["Se", "1c", 0.5, 0.5, 0]], "relaxed_in": "r²SCAN+rVV10", "starting_structure": "a calculated one from the Open Quantum Materials Database"}, "ground_state": {"method": "r²SCAN+rVV10", "program": "dft", "energy_above_hull_meV_per_atom": 28, "magnetic_order": "none"}, "notes_on_the_results": {"notes": ["In this method it is a semimetal, whose few free carriers depend on how the Fermi level is smeared. Their plasma energy comes out about 0.3 eV (0.4 across c and 0.3 along c), which is too rough to count as a value, and the plasmon gets none either.", "Up to 8 eV, the mean ε₂ of the transitions between bands has local peaks of 37 at 2.6 eV and 4.6 at 7.4 eV. It is already over 1 at 0.3 eV, the lowest energy that is looked at, so no onset is given.", "The absorption of a small sphere of it in water has no strong, clear peak between 0.5 and 5 eV, but rises to 113 μm² per μm³ by 5 eV. The sphere's plasmon needs ε₁ near −3.5 and a small ε₂.", "From 2.69 eV to 2.83 eV, ε₁ is negative for one polarisation and positive for another, and that is the widest of several such stretches. But to count as hyperbolic it has to be larger in size than ε₂ in both, and no such range is 0.05 eV wide. Within that stretch it comes nearest at 2.73 eV, where ε is −2.9 + 37i across c and 2.4 + 31i along c.", "The remaining notes are on the crystal's structure and ground state.", "The ground state's bands, in r²SCAN+rVV10, touch or overlap only slightly, and that functional can close a real gap."]}, "run_times": {"this_property": ["r²SCAN+rVV10 single point with independent-particle optics (4 atoms, 256 k-points, 62 bands, k·p interpolation between the k-points): 38 s on 4 vCPUs (Intel Xeon)."]}}